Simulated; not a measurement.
{"formula": "RbTbZnTe3", "space_group": "Cmcm", "property": "band gap under pressure", "method": {"name": "r²SCAN+rVV10, from cells of slightly less and more volume with the shape and atoms relaxed, at 0 K", "program": "our DFT code", "known_error": "In our tests of r²SCAN on nine mostly stiff crystals without moments, the gap's dE/d ln V was on average 1.0 eV from the measured one and its dE/dP 7 meV per GPa, though a soft crystal's error per GPa can be many times that; none of those tests used our PAW files with 4f in the core."}, "notes": ["With 4f held in the core, the band edges are those of the other electrons, and the real crystal may have a 4f level between them.", "The slopes leave out spin–orbit coupling, which can change them.", "The remaining notes are on the crystal's structure and ground state.", "Tb is calculated as trivalent, with its 4f electrons held in the core, so their moment and levels are left out. Its PAW file is pslibrary's, regenerated with an added f projector that was set by agreement with VASP.", "The gap in r²SCAN+rVV10 is typically 20 to 30% too narrow, by our tests.", "With spin–orbit coupling a gap in r²SCAN+rVV10 is usually too narrow, so it needn't be nearer the real one than the gap without.", "The ground state's values with spin–orbit coupling are our DFT code's without it, plus the changes that VASP finds in r²SCAN, since our DFT code can't add it with our PAW files that hold 4f electrons in the core."], "caution": "Some of these results are doubtful; see the notes after them.", "values": {"gap_slope_with_pressure_meV_per_GPa": null, "gap_slope_with_log_volume_eV": null, "least_direct_gap_slope_with_log_volume_eV": 0.96, "hydrostatic_bulk_modulus_GPa": 21.8}, "structure": {"cell": {"a": 4.382, "b": 15.953, "c": 11.621}, "sites": [["Rb", "4c", 0, 0.2527, 0.25], ["Tb", "4a", 0, 0, 0], ["Zn", "4c", 0, 0.5388, 0.25], ["Te", "4c", 0, 0.9356, 0.25], ["Te", "8f", 0, 0.3711, 0.56]], "relaxed_in": "r²SCAN+rVV10", "starting_structure": "a calculated one from the Open Quantum Materials Database"}, "ground_state": {"method": "r²SCAN+rVV10", "program": "our DFT code", "energy_above_hull_meV_per_atom": 0, "band_gap_eV": 1.67, "band_gap_with_spin_orbit_eV": 1.45, "magnetic_order_without_4f_moments": "none"}, "notes_on_the_results": {"notes": ["With 2% less and more volume (steps of 0.02 in ln V), and the shape and atoms relaxed, the pressure changes by +0.46 and −0.41 GPa, which is a bulk modulus of 21.8 GPa. Each 1% of volume changes a by 0.19%, b by 0.61% and c by 0.20%.", "The r²SCAN+rVV10 gap changes by −47 meV when squeezed and by +27 meV when stretched. Those make no single slope, as the bottom of the conduction bands moves to another k-point when stretched. The squeezed side alone gives a dE/d ln V of 2.37 eV and the stretched side 1.36, and neither counts as a result.", "The least direct gap changes by −20 meV when squeezed and by +18 meV when stretched, so its dE/d ln V is 0.96 eV and its dE/dP is −44.0 meV per GPa.", "A slope of under 1 eV in the volume is within the method's error, so even its sign is unsure.", "The remaining notes are on the crystal's structure and ground state.", "The ground state's band edges weren't searched for again with spin–orbit coupling, so its gap with that may be too wide."]}, "run_times": {"this_property": ["Our DFT code, r²SCAN+rVV10 relaxation in a fixed cell, 6 runs (12 atoms, 120 k-points): from 20 s (3 steps) to 33 s (4 steps) on 16 vCPUs (AMD EPYC), summing to 2.3 min.", "Our DFT code, r²SCAN+rVV10 single point with band energies, 3 runs (12 atoms, 24 k-points, bands at 54 k-points): 10 to 14 s each on 16 vCPUs (AMD EPYC), summing to 34 s.", "Together these used 46 vCPU-minutes."]}}